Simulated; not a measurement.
{"formula": "MnFe6Co5", "space_group": "Cmmm", "property": "electric field gradients and quadrupole couplings", "method": {"name": "r²SCAN", "program": "dft", "known_error": "In our tests on 74 crystals, none a known magnet or with a U, 83 quadrupole couplings lay typically 10% from the measured ones, but small ones can be far off, and in four salts with nearly degenerate d orbitals Fe's Mössbauer splittings were mostly 1.6 to 3 times too large."}, "notes": ["The gradients are for atoms at rest. Vzz is the tensor's principal value of largest size. A coupling is the size of eQVzz/h, for the isotope's tabulated quadrupole moment Q (Stone, IAEA, INDC(NDS)-0833, 2021). A site's number counts its element's sites in the structure's order.", "The gradients are those of the magnetic state, whose order, uneven filling of the orbitals or slight distortion can give a site a gradient or an asymmetry that the structure's symmetry forbids. Where it makes a site's atoms differ, the largest is given. An NQR line leaves out the hyperfine field of that order, which would split it.", "The remaining notes are on the crystal's structure and ground state.", "r²SCAN puts the magnetic metals Cr, Fe and Co too low in energy beside many of their compounds, so one that has been made can seem unstable, most of all where that element is among its competing phases.", "r²SCAN can give a metal moments that are too large, or that the real one lacks, and can choose the wrong order."], "caution": "Some of these results are doubtful; see the notes after them.", "values": {"sites": {"Mn": {"Vzz_1e21_V_per_m2": -0.25, "asymmetry": 0.69, "isotope": "55Mn", "quadrupole_coupling_size_MHz": 2.0, "highest_NQR_line_MHz": 0.558}, "Fe1": {"Vzz_1e21_V_per_m2": 1.46, "asymmetry": 0.66}, "Fe2": {"Vzz_1e21_V_per_m2": -1.12, "asymmetry": 0.28}, "Co1": {"Vzz_1e21_V_per_m2": -2.01, "asymmetry": 0.22, "Vzz_axis": "along c", "isotope": "59Co", "quadrupole_coupling_size_MHz": 20.4, "highest_NQR_line_MHz": 4.35}, "Co2": {"Vzz_1e21_V_per_m2": 0.84, "asymmetry": 0.11, "Vzz_axis": "along c", "isotope": "59Co", "quadrupole_coupling_size_MHz": 8.55, "highest_NQR_line_MHz": 1.83}, "Co3": {"Vzz_1e21_V_per_m2": 0.17, "asymmetry": 0.61, "Vzz_axis": "along c", "isotope": "59Co", "quadrupole_coupling_size_MHz": 1.77, "highest_NQR_line_MHz": 0.365}}}, "structure": {"cell": {"a": 4.027, "b": 12.09, "c": 5.694}, "sites": [["Mn", "2a", 0, 0, 0], ["Fe", "4l", 0, 0.5, 0.2558], ["Fe", "8n", 0, 0.169, 0.2528], ["Co", "2d", 0, 0, 0.5], ["Co", "4i", 0, 0.3345, 0], ["Co", "4j", 0, 0.3331, 0.5]], "relaxed_in": "r²SCAN", "starting_structure": "a calculated one from the Alexandria database"}, "ground_state": {"method": "r²SCAN", "program": "dft", "energy_above_hull_meV_per_atom": 62, "magnetic_order": "ferromagnetic"}, "notes_on_the_results": {"notes": ["At Co3, a coarser mesh of k-points changes the gradient by 14%.", "By Löwdin's projections, Co1's d orbitals hold 7.77 electrons, and dxy + dx²−y² − (dxz + dyz)/2 − dz² is −0.02, with z along the axis of Vzz; Co2's d orbitals hold 7.77 electrons, and dxy + dx²−y² − (dxz + dyz)/2 − dz² is +0.01, with z along the axis of Vzz; Co3's d orbitals hold 7.79 electrons, and dxy + dx²−y² − (dxz + dyz)/2 − dz² is 0.00, with z along the axis of Vzz. These counts move charge from anions to cations, so they compare only between sites with like neighbours, and to about 0.03 electron. A positive imbalance makes Vzz more positive, but uneven p orbitals, which aren't counted, often outweigh it.", "At Mn, Fe1 and Fe2, a coarser mesh of k-points may change the gradient by up to a quarter, or by 0.04 × 10²¹ V/m² where it is small."]}, "run_times": {"this_property": ["r²SCAN single point with electric field gradients, 2 runs (12 atoms, spin-polarised): 53 s (576 k-points) and 99 s (1,344 k-points) on 16 vCPUs (AMD EPYC).", "r²SCAN single point (12 atoms, 576 k-points, spin-polarised): 79 s on 16 vCPUs (AMD EPYC).", "Together these used 62 vCPU-minutes."]}}